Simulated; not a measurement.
{"formula": "Zr5AgBi3", "space_group": "P6_3/mcm", "property": "electric field gradients and quadrupole couplings", "method": {"name": "r²SCAN", "program": "dft", "known_error": "In our tests on 74 crystals, 83 quadrupole couplings of various elements lay typically 10% from the measured ones, and within 25% four times in five, though small ones can be far off."}, "notes": ["The gradients are for atoms at rest. Vzz is the tensor's principal value of largest size. A coupling is the size of eQVzz/h, for the isotope's tabulated quadrupole moment Q (Stone, IAEA, INDC(NDS)-0833, 2021, and for Bi arXiv:2503.19488). A site's number counts its element's sites in the structure's order. The gradients are calculated with harder PAW data than usual, which can change the gradients at elements other than Bi by about a tenth.", "Spin–orbit coupling is left out, which can move the gradients at and beside Bi. In our tests it moved some heavy elements' by next to nothing, and Bi's in Bi₂Se₃ by over half."], "caution": "Some of these results are doubtful; see the notes after them.", "structure": {"cell": {"a": 8.87, "c": 5.96}, "sites": [["Zr", "4d", "1/3", "2/3", 0], ["Zr", "6g", 0.2755, 0, 0.25], ["Ag", "2b", 0, 0, 0], ["Bi", "6g", 0.6195, 0, 0.25]], "relaxed_in": "r²SCAN", "starting_structure": "a guess, made by putting other elements into another crystal's structure, and relaxing or resizing it with learned potentials"}, "values": {"sites": {"Zr1": {"Vzz_1e21_V_per_m2": -2.41, "asymmetry": 0.0, "isotope": "91Zr", "quadrupole_coupling_size_MHz": 10.3, "highest_NQR_line_MHz": 3.08}, "Zr2": {"Vzz_1e21_V_per_m2": -2.35, "asymmetry": 0.52, "isotope": "91Zr", "quadrupole_coupling_size_MHz": 9.99, "highest_NQR_line_MHz": 2.86}, "Ag": {"Vzz_1e21_V_per_m2": -1.38, "asymmetry": 0.0}, "Bi": {"Vzz_1e21_V_per_m2": 6.49, "asymmetry": 0.15, "Vzz_axis": "along c", "isotope": "209Bi", "quadrupole_coupling_size_MHz": 66.2, "highest_NQR_line_MHz": 11.0}}}, "ground_state": {"method": "r²SCAN", "program": "dft", "energy_above_hull_meV_per_atom": 0, "magnetic_order": "none"}, "notes_on_the_results": {"notes": ["By Löwdin's projections, Bi's p orbital along the axis of Vzz holds 1.21 electrons, and the two across it 1.23 each on average. These counts move charge from anions to cations, so they compare only between sites with like neighbours, and to about 0.03 electron. In our tests an imbalance of under 0.2 electron followed the gradient poorly.", "At Zr1, Zr2 and Ag, a coarser mesh of k-points may change the gradient by up to a quarter, or by 0.04 × 10²¹ V/m² where it is small."]}, "run_times": {"this_property": ["r²SCAN single point with electric field gradients, 2 runs (18 atoms, 800 eV cutoff): 31 s (324 k-points) and 36 s (539 k-points) on 16 vCPUs (AMD EPYC).", "r²SCAN single point (18 atoms, 324 k-points): 16 s on 16 vCPUs (AMD EPYC).", "Together these used 22 vCPU-minutes."]}}